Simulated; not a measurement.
{"formula": "CsNpNbO6", "space_group": "Imma", "property": "relaxed structure and formation energy", "method": {"name": "r²SCAN", "program": "dft", "known_error": "On compounds of Pa to Cm in our tests, with or without rVV10, it missed over 50 measured formation enthalpies by 0.07 to 0.08 eV per atom and 147 volumes by 2.2% on average."}, "notes": ["A learned potential took the relaxation's first steps, and DFT finished it. No distortion of lower symmetry was looked for, except any that an order of spins or orbitals brings, so the crystal may be unstable against one.", "The values with spin–orbit coupling rest on a further run, with no atom moved and the spins started along c. All the others leave it out. With Pa to Cm we haven't tested the coupling's effect on the formation energy against measurement, and it can differ much between functionals and between programs.", "The hull is built from a list of measured and predicted phases of these elements, in the same method. Most of those were relaxed by a learned potential and then loosely by DFT, which in a few left the potential's cell as it was.", "In our tests the cohesive energies of 22 transition metals missed by 0.4 eV per atom on average, and a compound carries its elements' errors in proportion.", "In our tests the cohesive energies of Th to Cm missed by up to 1 eV per atom.", "A label such as O1 counts that element's sites, in the structure's order.", "The formation energy is relative to bcc Cs, α-Np, bcc Nb and O₂ molecules.", "Our list of phases has no other structure of this formula, so none was compared.", "A partly filled 5f shell has several states in r²SCAN, and a calculation can end in one that is up to 0.1 eV per atom above the lowest, with another gap and another ranking of the magnetic orders.", "The moments on neptunium are the spins alone, without the orbital moment, which opposes the spin and is usually as large or larger. The real moments on neptunium, and their order, may be quite different, or they may vanish.", "Neptunium has no stable isotope, so this crystal is radioactive.", "Its gap is called direct or indirect in the zone of the magnetic cell, which is twice as large as the crystal's primitive cell and folds its bands. r²SCAN puts the filled 5f levels of neptunium too high and the empty ones too low, so the real gap may be much wider than r²SCAN's, as it was by 1.5 to 2 eV in our tests of three dioxides.", "With spin–orbit coupling a gap in r²SCAN is usually too narrow, so it needn't be nearer the real one than the gap without.", "r²SCAN can choose the wrong magnetic order, or give one to a crystal that really has none."], "caution": "Some of these results are doubtful; see the notes after them.", "values": {"formation_energy_eV_per_atom": -2.889, "energy_above_hull_meV_per_atom": 0, "cohesive_energy_eV_per_atom": 6.06, "band_gap_eV": 1.83, "gap_is_direct": true, "least_direct_gap_eV": 1.83, "density_g_per_cm3": 5.99, "volume_Å3_per_atom": 17.22, "magnetic_order": "antiferromagnetic", "kind_of_order_is_decided_in_this_method": true, "net_moment_μB_per_formula_unit": 0.0, "formation_energy_with_spin_orbit_eV_per_atom": -2.923, "band_gap_with_spin_orbit_eV": 1.57, "dimensions_of_bonding": 3, "is_polar": false, "nearest_neighbours_Å": {"Nb–O": 1.95, "Np–O": 2.04, "Cs–O": 3.32}, "neighbours": {"Cs": "12 O at 3.32 to 3.75 Å [6 more O at 3.98 Å]", "Np": "6 O (4 at 2.04 and 2 at 2.10 Å) [NpO₆ octahedron]", "Nb": "6 O (2 at 1.95 and 4 at 2.00 Å) [NbO₆ octahedron]", "O1": "2 Nb at 1.95 Å (144° apart) and 1 Cs at 3.33 Å", "O2": "2 Np at 2.10 Å (136° apart) and 3 Cs (1 at 3.32 and 2 at 3.75 Å)", "O3": "1 Nb at 2.00 Å, 1 Np at 2.04 Å and 2 Cs at 3.36 and 3.73 Å"}, "shortest_distances_of_other_pairs_Å": {"Nb–Nb": 3.72, "Np–Nb": 3.8, "Np–Np": 3.89}, "lowest_mixture_of_other_formulas": [{"formula": "Cs2Nb4O11", "space_group": "Pnna", "share_of_atoms": 0.472, "formation_energy_eV_per_atom": -2.846, "structure_is_from": "the Materials Project"}, {"formula": "Cs2Np2O7", "space_group": "Pbam", "share_of_atoms": 0.306, "formation_energy_eV_per_atom": -2.848, "structure_is_by_analogy": true}, {"formula": "NpO3", "space_group": "I4/mcm", "share_of_atoms": 0.222, "formation_energy_eV_per_atom": -2.971, "structure_is_by_analogy": true}], "energy_above_that_mixture_meV_per_atom": -14}, "structure": {"cell": {"a": 7.434, "b": 7.784, "c": 10.714}, "sites": [["Cs", "4e", 0, 0.25, 0.6166], ["Np", "4a", 0, 0, 0], ["Nb", "4c", 0.25, 0.25, 0.25], ["O", "4e", 0, 0.25, 0.3057], ["O", "4e", 0, 0.25, 0.9264], ["O", "16j", 0.1938, 0.067, 0.1254]], "relaxed_in": "r²SCAN", "before_relaxation": {"source": "a calculated one from the Alexandria database", "space_group": "Imma", "cell": {"a": 7.541, "b": 7.859, "c": 10.857}, "sites": [["Cs", "4e", 0, 0.25, 0.6194], ["Np", "4a", 0, 0, 0], ["Nb", "4c", 0.25, 0.25, 0.25], ["O", "4e", 0, 0.25, 0.3069], ["O", "4e", 0, 0.25, 0.9284], ["O", "16j", 0.1917, 0.066, 0.1256]]}}, "notes_on_the_results": {"notes": ["Through its 6 O, Np shares corners with 2 Np (Np–O–Np 136°) and 4 Nb. Through its 6 O, Nb shares corners with 4 Np and 2 Nb (Nb–O–Nb 144°). That count leaves out Cs.", "Its band edges weren't searched for again with spin–orbit coupling, so its gap with that may be too wide."]}, "run_times": {"relaxation_and_ground_state": ["The learned potential PET-OMat, first guess at the structure, which DFT may not use (18 atoms): 7 s on 4 vCPUs (AMD EPYC).", "r²SCAN single point, 7 runs (18 atoms): from 17 s (3×3×3 k-mesh, light settings) to 71 s (4×4×4 k-mesh, spin-polarised, light settings) on 4 vCPUs (Intel Xeon), summing to 5.2 min.", "r²SCAN single point, 17 runs (spin-polarised): from 22 s (18 atoms, 3×3×3 k-mesh, light settings) to 2.4 min (36 atoms, 32 k-points, light settings) on 16 vCPUs (Intel Xeon), summing to 15 min.", "r²SCAN relaxation (18 atoms, 3×3×3 k-mesh, spin-polarised, 6 steps): 58 s on 16 vCPUs (Intel Xeon).", "r²SCAN single point with band energies, 3 runs (36 atoms, spin-polarised): from 74 s (64 k-points, bands at 25 k-points) to 1.8 min (64 k-points, bands at 42 k-points) on 16 vCPUs (Intel Xeon), summing to 4.2 min.", "r²SCAN+SOC single point with band energies (36 atoms, 18 k-points, bands at 12 k-points): 13 min on 16 vCPUs (Intel Xeon).", "Together these used 9.3 vCPU-hours."]}}